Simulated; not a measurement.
{"film": "amorphous In–Ga–Zn oxide (In:Ga:Zn = 2:1:2)", "defect": "a doubly ionised oxygen vacancy", "series": "Oxygen vacancies in whole cells of amorphous In–Ga–Zn oxides, from film to film", "method": "Plane-wave PAW DFT in our DFT code, at the one k-point (¼, ¼, ¼) and at the film's own fixed lattice. r²SCAN found the structures, with the middle of a smooth cutoff at 330 eV in the searches and then at 540 eV. HSE06, DD-PBE0 and HISS are single points at those structures, at 510 eV. DD-PBE0 has 1/ε∞ = 0.265 of exact exchange, by the film's calculated ε∞, and HISS is a double range-separated hybrid. An even number of electrons was relaxed without spin, and then tested for a lower magnetic state in r²SCAN, but not in the hybrids. \"HSE06, relaxed\" has each structure converged again in HSE06. The search alone was at the k-point (½, ½, ½). A site is named by the metals about its O in the perfect film. A vacancy's site is the O's place that is left over when all O are matched to those by the least movement. The vacancy was relaxed at every O, and again with each near O halfway into it. Further starts came from a learned potential, which relaxed nine hard shakes at every O, and annealed the 16 lowest sites for 16 ps at up to 900 K. The neutral vacancy was relaxed at every O and about the lowest ionised forms, with metals drawn together, but had no anneal of its own, which may raise the level. A neutral form counts only if it keeps its electrons, though one that gives them to the conduction band may lie lower. A minimum or a hop wasn't kept if its atoms that move over 0.5 Å (16 or more, for a neutral form) form a chain across the cell, and so join their own images. A glass can relax for good when it's disturbed. So at low or limiting minima the defect was undone and the film relaxed, and any gain of over 0.05 eV was added back there, and at each minimum that is nearer to that film than to the first. That test can miss a gain, so a low site may still owe some of its depth to one. It can also find a gain that a form hadn't taken, which puts that form too high. A vacancy's O was put back in its own place and in other holes, 24 of them for the lowest sites. A minimum's chain across the cell was counted from the first film. But once the search had ended, up to two refused minima of charge +2 were tested further, if they lay over 0.05 eV under the lowest and had no chain as counted from a film that had relaxed for good. Each was kept if it stayed that low after more tests for a gain, and also after allowing for its change against plain vacancies in a cell four times as large. A gain that those tests found was also added back at any kept minimum that is nearer to its film than to every earlier one. The table's energies are r²SCAN single points at 540 eV on the search's structures. An O's lowest minimum may also be one that the search for hops came upon, and the low sites were searched hardest. The cell's lowest were relaxed again at 540 eV. A linear fit of ours, of the hybrids' energies to interatomic distances, then picked any further minima of charge +2 that a hybrid might put under the lowest, and up to three of those were converged too. One was passed over if it lay in another relaxed film, or if its own or a neighbour's undoing showed a gain in r²SCAN, or by that fit one of over half its depth in a hybrid. No value is the fit's. A formation energy has the Fermi level at the same method's conduction edge, with the atoms at rest, counts O from ½O₂ and H from ½H₂, and has Kumagai and Oba's correction for a charge's images, as the mean over the cell's converged structures at that charge. The level is the Fermi level at which the lowest forms that were found at the two charges tie, wherever they lie in the cell. It's counted from that edge, so one in the gap is negative. Lengths, charges and harmonic wavenumbers are r²SCAN's. In, Ga and Zn count as bonded to O within 2.65, 2.35 and 2.5 Å, and to H within 2.45, 2.2 and 2.25. A bond to O is broken or made if it passes that by 0.15 Å on both sides.", "film's_making": "The film is modelled by 7 cubic, periodic and stoichiometric cells of 161 atoms, with no surface and no hydrogen of their own. A learned potential cooled each from a melt, at 10 K/ps from 1,900 to 700 K, at no pressure. 1 more of this film's cells was dropped for beginning to crystallise. r²SCAN relaxed the cells to zero pressure, though a cube keeps a shear stress of about 1 GPa, and aged them: it put a vacancy (neutral, and +2) or a proton at each O, or a hydride beside each metal atom, relaxed, undid that and relaxed again, and kept any form that was over 0.04 eV lower with no O–O or metal–metal bond. A wider search can still find lower ones. A sputtered or ALD film isn't made so, and its structure may differ.", "known_errors": "In six cells of different compositions, r²SCAN's search for the ionised vacancy went on with more starts at every O, about 65% more hops and a longer anneal at 1,000 K, which lowered the lowest site in two, by 0.05 and 0.15 eV (2 and 10% of the long-range barrier). None of those cells was of lowered density. A minimum that is nearer to several relaxed films than to the first takes the greatest of their gains, which may be too much. At the search's own sites every method takes r²SCAN's gain, which the lowest has in about a third of the cells. Some of a site's depth in a hybrid may be a gain of the film's that r²SCAN lacks. The remaining tests were of defects at single sites in such films. Forms in five compositions were relaxed again in cells eight times as large, in r²SCAN at the lower cutoff and with no new search. Some bare vacancies then gave their electrons to the band, and fell by 0.4 to 1.5 eV (30% of r²SCAN's gap or more), so the small cell can hold forms that a film wouldn't. They were all three neutral ones whose filled level lay within 0.3 eV of the conduction edge, three of 13 from there to 0.7, and seven of nine at +1 within 0.6, but none of 13 deeper forms. With electrons kept at the defect, 39 levels moved by 0.05 eV (root mean square; 4% of that gap), and 81 formation energies by 0.06, but 20 others, in which more than five atoms move over 0.5 Å, by 0.18 (15%). At the same structures, 16 r²SCAN levels differed in VASP by 0.04 eV, and 40 formation energies by 0.07 (root mean squares; 3 and 5% of the gap). From each method's conduction edge, 29 levels lay on average 0.57 eV higher in r²SCAN than in the RPA with G₀W₀'s edge, and 0.40 higher in HSE06 (19 and 14% of G₀W₀'s gap). DD-PBE0's and HISS's differed from the RPA's by 2 and 5% of it (root mean squares), though their gaps are 17% wider.", "lab_check": "We found no measured thermodynamic level or formation energy of this defect in an amorphous film, so those and their trends with composition are unchecked. In crystalline ZnO, each method makes the vacancy deep, with no stable +1 charge, as is observed. Its filled level's depth there was 32% (1.0 eV) less than its absorption peak's energy in HSE06, which misses our bar of 0.8 eV, and 9 to 11% less in DD-PBE0 and HISS. With no bar set, 53 neutral vacancies' filled levels in amorphous InGaZnO₄ were compared with the mean optical depths of states in two sorts of transistor, which were put down to vacancies only by comparison with DFT. On average HSE06's were 17 and 31% too shallow, DD-PBE0's 36 and 13% too deep, and HISS's within 15%. HSE06's gap of amorphous InGaZnO₄ is 21% under measured ones, and DD-PBE0's and HISS's are 8 to 9% over.", "cell": {"name": "cell 3", "atoms": "In28 Ga14 Zn28 O91", "side_Å": 12.62, "film's_density_g/cm³": 6.03, "defects_per_cm³": "5e+20"}, "table_in_r²SCAN": {"columns": "the O that was taken out and its metals; after a plain relaxation, the O whose place is vacant, the furthest move of an atom in Å and the energy; and the energy of the lowest minimum that was found with the first O's place vacant. Energies are in eV, over the table's lowest.", "rows": ["70 In2GaZn 70 0.7 1.23 1.16", "71 In2Zn2 71 0.9 1.66 1.66", "72 InGaZn2 72 0.5 1.48 1.23", "73 InGaZn 73 0.6 1.47 1.24", "74 InGa2 74 1.0 0.81 0.81", "75 InGa2 75 1.0 2.12 2.12", "76 InZn3 76 0.9 1.52 1.52", "77 InZn3 77 1.2 0.80 0.47", "78 In2GaZn 78 0.8 0.69 0.62", "79 In3Zn 86 1.9 0.24 0.60", "80 In2Zn2 80 0.8 1.64 1.64", "81 In4 81 0.3 2.33 2.32", "82 In2Zn2 82 1.1 2.28 2.28", "83 InGaZn 83 0.8 1.46 1.46", "84 In3 84 0.8 1.42 1.42", "85 Zn3 85 0.6 1.20 1.15", "86 In2Zn 86 1.2 0.24 0.16", "87 Ga2Zn2 87 1.4 0.68 0.68", "88 In2Zn 88 0.9 0.60 0.60", "89 GaZn3 122 2.9 0.63 2.13", "90 Ga2Zn 90 1.0 0.41 0.26", "91 InGa2 131 1.9 1.03 1.50", "92 In2Zn2 92 0.9 0.08 0.04", "93 InGaZn2 86 2.8 0.24 1.76", "94 InGaZn2 94 1.0 1.45 1.45", "95 In4 95 0.9 1.60 1.48", "96 InGa2 96 1.0 2.28 2.27", "97 In2GaZn 152 1.5 0.77 0.00", "98 InGaZn2 98 0.9 1.04 1.04", "99 In2Ga 99 0.6 2.06 2.06", "100 GaZn3 100 1.1 2.29 2.29", "101 In3 101 0.8 1.37 1.34", "102 In4 102 1.0 1.16 1.16", "103 Ga2Zn2 103 1.1 1.50 1.47", "104 In2GaZn 104 0.8 1.24 1.24", "105 In2Ga 105 1.0 0.87 0.87", "106 Ga2Zn 106 0.5 1.84 1.84", "107 In2GaZn 88 1.8 0.82 none", "108 InGaZn2 108 0.8 1.12 0.15", "109 In2GaZn 109 0.8 1.82 1.41", "110 InGaZn 110 0.6 2.40 2.37", "111 In2GaZn 111 0.7 2.21 2.21", "112 In3Zn 112 0.6 2.14 1.79", "113 In2Zn2 113 1.1 0.92 0.53", "114 Ga2Zn 114 0.9 1.00 0.76", "115 In3Ga 115 0.8 1.61 1.61", "116 In3Ga 116 0.6 2.36 1.81", "117 In3 117 0.6 0.64 0.60", "118 InGaZn3 118 0.4 0.54 0.02", "119 In2Zn2 119 1.0 1.80 1.78", "120 In2Zn 120 0.9 0.63 0.63", "121 In2Zn2 86 2.3 0.24 0.54", "122 GaZn3 122 0.9 0.62 0.58", "123 GaZn3 123 1.0 1.33 1.29", "124 InGaZn2 124 1.0 1.67 1.27", "125 In3Zn 78 1.6 0.62 0.48", "126 InZn3 126 0.7 0.79 0.30", "127 In3Ga 127 1.6 1.80 1.74", "128 In3Zn 128 1.0 1.85 1.48", "129 In2Zn2 129 0.8 1.94 1.70", "130 In2GaZn 122 2.1 0.62 none", "131 In3Ga 131 0.8 1.03 1.03", "132 In2Ga 132 0.9 1.28 1.28", "133 In2Zn 133 1.1 0.74 0.54", "134 GaZn2 134 0.7 1.93 1.03", "135 In4 135 1.2 1.60 1.60", "136 In2Ga 136 1.3 1.95 1.95", "137 In2Zn 137 1.4 0.10 0.02", "138 Ga2Zn 138 0.7 1.85 1.85", "139 In3Zn 139 1.0 1.16 1.16", "140 In2Zn2 140 0.8 2.32 2.14", "141 In2Zn2 141 1.2 0.91 0.91", "142 GaZn3 86 2.0 0.26 none", "143 In3Ga 150 1.6 1.69 1.70", "144 InZn3 144 1.4 0.56 0.56", "145 InZn3 145 0.5 1.29 1.29", "146 InGaZn 146 0.5 1.77 1.75", "147 In2GaZn 147 1.0 1.87 1.50", "148 In2GaZn 148 1.5 1.75 1.20", "149 In2Zn2 149 0.8 0.87 0.77", "150 In3Ga 150 0.6 1.37 1.37", "151 In2GaZn 151 0.8 2.83 2.39", "152 Ga2Zn2 152 0.9 0.86 0.14", "153 InZn3 153 1.0 1.46 1.46", "154 InZn3 154 0.6 1.04 1.04", "155 In2Zn2 155 1.0 1.25 1.19", "156 Zn3 156 1.0 1.38 0.63", "157 In4 95 2.5 1.74 2.37", "158 In3Zn 86 3.1 0.27 1.47", "159 InZn3 159 1.2 2.33 2.33", "160 In3 160 1.2 1.61 1.61"], "after_a_plain_relaxation": {"mean_eV": 1.3, "standard_deviation_eV": 0.64, "mean_by_metals_eV": {"In2Zn": "0.46 at 5 sites", "Ga2Zn2": "1.01 at 3 sites", "GaZn3": "1.03 at 5 sites", "In3Zn": "1.05 at 6 sites", "InGaZn2": "1.17 at 6 sites", "InZn3": "1.22 at 8 sites", "In3": "1.26 at 4 sites", "Ga2Zn": "1.27 at 4 sites", "In2Zn2": "1.33 at 12 sites", "In2GaZn": "1.44 at 11 sites", "In2Ga": "1.54 at 4 sites", "InGa2": "1.56 at 4 sites", "In3Ga": "1.64 at 6 sites", "In4": "1.68 at 5 sites", "InGaZn": "1.78 at 4 sites"}}}, "cell's_gap_eV": {"r²SCAN": 1.2, "HSE06": 2.32, "DD-PBE0": 3.15, "HISS": 3.23, "HSE06, relaxed": 2.36}, "lowest_at_charge_+2": [{"site": "O 97 (In2GaZn)", "its_metals_in_the_perfect_film_(and_how_many_O_each_has)": "Zn at 1.97 Å (4 O), Ga at 2.06 Å (5 O), In at 2.10 Å (6 O), In at 2.18 Å (5 O)", "film's_change": {"furthest_move": "In by 1.56 Å", "move_over_0.5_Å": "1 In, 5 O and 1 Ga", "bonds_broken": "2 In–O, 1 Ga–O and 3 Zn–O", "bonds_made": "7 In–O, 1 Ga–O and 2 Zn–O"}, "atoms_within_3.5_Å_xyz": "O -0.78 1.00 0.77; O 0.94 -1.16 -0.09; Zn 0.88 0.09 1.62; In 0.21 1.47 -1.18; Ga -0.08 -1.49 -1.55; O -1.87 -1.22 -1.14; In -2.39 -0.29 0.79; O 0.60 -0.19 -2.69; O 2.36 1.39 -1.31; O 1.03 -1.72 2.33; O 2.23 1.58 1.40; Ga 2.54 -2.00 0.18; O -1.62 1.51 -2.52; O 0.28 3.40 -0.40; Zn -1.33 1.75 2.65", "formation_energy_eV": {"r²SCAN": 1.81, "HSE06": 1.96, "DD-PBE0": 2.7, "HISS": 2.94, "HSE06, relaxed": 2.02}}, {"site": "O 137 (In2Zn)", "its_metals_in_the_perfect_film_(and_how_many_O_each_has)": "Zn at 1.97 Å (4 O), In at 2.11 Å (5 O), In at 2.13 Å (5 O)", "film's_change": {"furthest_move": "In by 1.55 Å", "move_over_0.5_Å": "1 In, 7 O, 4 Zn and 1 Ga", "bonds_broken": "1 In–O, 1 Ga–O and 6 Zn–O", "bonds_made": "6 In–O, 1 Ga–O and 5 Zn–O"}, "atoms_within_3.5_Å_xyz": "O 1.30 -0.79 -0.03; Zn 0.82 -0.03 1.85; In -0.31 -2.08 0.01; O -0.80 -1.16 2.10; O -2.04 -1.55 -0.97; O -2.56 1.37 0.49; O 2.28 1.66 -1.12; In 2.25 -0.22 -2.05; Zn -1.28 2.23 1.65; O 0.27 1.60 2.76; In 0.60 2.80 -1.45; O -1.37 2.19 -2.00; O 0.35 -0.29 -3.29; O 0.22 3.30 0.61; Zn 2.94 -1.71 0.83", "formation_energy_eV": {"r²SCAN": 1.83, "HSE06": 2.07, "DD-PBE0": 2.82, "HISS": 3.15, "HSE06, relaxed": 2.12}}, {"site": "O 118 (InGaZn3)", "its_metals_in_the_perfect_film_(and_how_many_O_each_has)": "Ga at 1.95 Å (5 O), Zn at 2.04 Å (5 O), Zn at 2.17 Å (5 O), In at 2.23 Å (6 O), Zn at 2.46 Å (5 O)", "film's_change": {"furthest_move": "O by 2.03 Å", "move_over_0.5_Å": "6 O and 3 Zn", "bonds_broken": "2 In–O and 6 Zn–O", "bonds_made": "3 In–O, 1 Ga–O and 4 Zn–O"}, "atoms_within_3.5_Å_xyz": "O -0.55 -1.79 0.29; Zn -0.99 -0.48 1.68; Ga 1.61 1.01 1.12; O -0.95 0.35 -2.13; Zn -1.83 -1.11 -1.01; O 0.06 1.05 2.20; Zn 1.35 -2.10 -0.11; O 2.20 -0.71 0.99; In 0.29 2.03 -1.62; O 1.14 2.51 0.15; O -2.94 -0.18 0.29; O 1.63 -1.64 -2.12; Zn 0.15 -0.91 -3.19; O 2.40 1.14 -2.00", "formation_energy_eV": {"r²SCAN": 1.83, "HSE06": 1.92, "DD-PBE0": 2.65, "HISS": 2.74, "HSE06, relaxed": 1.97}}, {"site": "O 92 (In2Zn2)", "its_metals_in_the_perfect_film_(and_how_many_O_each_has)": "Zn at 1.91 Å (4 O), Zn at 2.08 Å (4 O), In at 2.09 Å (5 O), In at 2.22 Å (5 O)", "film's_change": {"furthest_move": "Zn by 1.19 Å", "move_over_0.5_Å": "2 Zn, 4 O and 1 In", "bonds_broken": "2 Zn–O", "bonds_made": "3 In–O and 3 Zn–O"}, "atoms_within_3.5_Å_xyz": "Zn -0.99 1.20 0.85; O -1.85 0.36 -0.65; In 0.31 -2.03 0.94; O 1.11 0.65 -1.99; O 0.25 2.72 0.43; O -0.03 0.92 2.65; O -1.57 -2.37 0.25; Zn 1.75 2.14 -0.80; In -1.16 0.23 -2.68; O 1.89 -1.31 2.01; O 1.84 -2.30 -1.04; Zn 2.68 -0.59 -1.62; O 2.70 1.71 0.91", "formation_energy_eV": {"r²SCAN": 1.86, "HSE06": 2.11, "DD-PBE0": 2.88, "HISS": 3.41, "HSE06, relaxed": 2.14}, "notes": ["Converging it again in HSE06 moved an atom by 0.5 Å, to the same structure as another site, so the two count once in relaxed HSE06."]}], "lowest_at_charge_0,_from_211_starts": [{"site": "O 84 (In3)", "trapped_electrons": {"of_the_highest_filled_level": "In with 4 O has 26% (and gains 0.81 e), In with 5 O has 12% (and gains 0.32 e)", "closest_of_those_metals": "In–In at 2.90 Å, against 3.45 in the perfect film"}, "film's_change": {"furthest_move": "O by 0.90 Å", "move_over_0.5_Å": "1 O and 1 In", "bonds_made": "2 In–O and 1 Zn–O"}, "atoms_within_3.5_Å_xyz": "In -0.09 0.04 1.76; In -1.43 -0.94 -0.61; O -0.68 -0.21 -2.49; In 1.33 0.36 -2.43; O 2.58 0.87 -0.80; Zn 2.03 1.87 0.76; O -2.71 0.84 -0.66; O 1.94 -1.61 -1.77; O -0.65 -2.88 -1.09; O 1.72 1.00 2.44; O 0.73 3.18 0.01; O -1.38 2.33 1.85; O 0.89 -1.59 2.86; O -2.69 -1.87 1.10; Zn 3.28 -1.08 -0.42; Ga -2.50 2.38 0.38", "formation_energy_eV": {"r²SCAN": 2.57, "HSE06": 2.33, "DD-PBE0": 2.38, "HISS": 2.8, "HSE06, relaxed": 2.32}}, {"site": "O 84 (In3)", "trapped_electrons": {"of_the_highest_filled_level": "In with 4 O has 26% (and gains 0.80 e), In with 5 O has 12% (and gains 0.33 e)", "closest_of_those_metals": "In–In at 2.89 Å, against 3.45 in the perfect film"}, "film's_change": {"furthest_move": "O by 0.89 Å", "move_over_0.5_Å": "1 O and 1 In", "bonds_made": "1 In–O"}, "atoms_within_3.5_Å_xyz": "In -0.08 0.06 1.75; In -1.42 -0.95 -0.61; O -0.68 -0.21 -2.49; In 1.33 0.35 -2.44; O 2.58 0.87 -0.80; Zn 2.03 1.88 0.76; O -2.73 0.82 -0.65; O 1.94 -1.61 -1.78; O 1.72 1.02 2.44; O -0.64 -2.90 -1.09; O 0.73 3.18 0.01; O -1.38 2.33 1.85; O 0.93 -1.59 2.80; O -2.65 -1.91 1.11; Zn 3.27 -1.08 -0.42; Ga -2.52 2.36 0.39", "formation_energy_eV": {"r²SCAN": 2.57, "HSE06": 2.37, "DD-PBE0": 2.42, "HISS": 2.86, "HSE06, relaxed": 2.32}}], "level_(+2/0)_from_the_conduction_edge_eV": {"r²SCAN": 0.38, "HSE06": 0.21, "DD-PBE0": -0.14, "HISS": 0.03, "HSE06, relaxed": 0.18}, "methods_agree_on_its_sign": false, "notes": ["The defect was undone at 50 minima of charge +2, and the film gained under 0.05 eV at each."], "run_times": ["rough r²SCAN relaxations of a search, in our DFT code, 116 runs (160 atoms): 161 to 2,667 s each on 4 vCPUs (AMD EPYC, Intel Xeon).", "relaxations with a learned potential, and not DFT, 2 runs (160 atoms): 46 to 74 s each on one shared H100.", "anneals by molecular dynamics, and relaxations with a learned potential, and not DFT, 2 runs (160 atoms): 183 to 210 s each on one shared H100.", "r²SCAN single points at the search's sites, with the search for lower states, in our DFT code, 6 runs (160 atoms): 68 to 115 s each on one H100.", "r²SCAN relaxation and single point, in our DFT code, 12 runs (160 to 161 atoms): 171 to 582 s each on 8 vCPUs (AMD EPYC, Intel Xeon).", "single points in HSE06, DD-PBE0, HISS, with the search for lower states, in our DFT code, 18 runs (160 atoms): 40 to 63 s each on one H100.", "HSE06 relaxation and single point, in our DFT code, 5 runs (160 atoms): 22 to 32 s each on one H100.", "single points in HSE06, DD-PBE0, HISS, with the search for lower states, in our DFT code (161 atoms): 58 s on one H200.", "HSE06 relaxation and single point, in our DFT code (161 atoms): 19 s on one H200.", "rough r²SCAN relaxations of a search, in our DFT code (161 atoms): 42 s on 8 vCPUs (AMD EPYC).", "single points in r²SCAN, HSE06, DD-PBE0, HISS, with the search for lower states, in our DFT code (161 atoms): 119 s on one H200.", "single points in HSE06, with the search for lower states, in our DFT code (161 atoms): 34 s on one H200.", "HSE06 relaxation and single point, in our DFT code, 6 runs (160 atoms): 434 to 2,002 s each on 16 vCPUs (AMD EPYC, Intel Xeon).", "the whole cell's rough r²SCAN force constants, by finite differences, in our DFT code, 21 runs (160 atoms): 122 to 166 s each on one H100.", "single points in HSE06, DD-PBE0, HISS, with the search for lower states, in our DFT code, 5 runs (160 atoms): 1,139 to 1,663 s each on 16 vCPUs (Intel Xeon).", "r²SCAN saddle search and single point, in our DFT code, 12 runs (160 atoms): 206 to 1,059 s each on 8 vCPUs (AMD EPYC, Intel Xeon).", "HSE06 saddle search and single point, in our DFT code, 2 runs (160 atoms): 1,374 to 1,857 s each on 16 vCPUs (Intel Xeon).", "HSE06 saddle search and single point, in our DFT code, 10 runs (160 atoms): 27 to 78 s each on one H100.", "the molecule O₂ in each method, in our DFT code (2 atoms): 48 s on one H200."]}